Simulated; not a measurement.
{"formula": "BaScBS4", "space_group": "P2_1/m", "property": "electric field gradients and quadrupole couplings", "method": {"name": "r²SCAN", "program": "dft", "known_error": "In our tests on 74 crystals, 83 quadrupole couplings of various elements lay typically 10% from the measured ones, and within 25% four times in five, though small ones can be far off."}, "notes": ["The gradients are for atoms at rest. Vzz is the tensor's principal value of largest size. A coupling is the size of eQVzz/h, for the isotope's tabulated quadrupole moment Q (Stone, IAEA, INDC(NDS)-0833, 2021). A site's number counts its element's sites in the structure's order.", "The remaining notes are on the crystal's structure and ground state.", "The gap in r²SCAN is typically 20 to 30% too narrow, by our tests."], "caution": "Some of these results are doubtful; see the notes after them.", "values": {"sites": {"Ba": {"Vzz_1e21_V_per_m2": 7.77, "asymmetry": 0.52, "isotope": "137Ba", "quadrupole_coupling_size_MHz": 44.3, "highest_NQR_line_MHz": 23.1}, "Sc": {"Vzz_1e21_V_per_m2": -3.32, "asymmetry": 0.82, "isotope": "45Sc", "quadrupole_coupling_size_MHz": 17.6, "highest_NQR_line_MHz": 3.51}, "B": {"Vzz_1e21_V_per_m2": 0.24, "asymmetry": 0.22, "Vzz_axis": "at 84° to its shortest bond (to S)", "isotope": "11B", "quadrupole_coupling_size_MHz": 0.239, "highest_NQR_line_MHz": 0.121}, "S1": {"Vzz_1e21_V_per_m2": 8.77, "asymmetry": 0.41, "isotope": "33S", "quadrupole_coupling_size_MHz": 14.7, "highest_NQR_line_MHz": 7.56}, "S2": {"Vzz_1e21_V_per_m2": 8.66, "asymmetry": 0.28, "isotope": "33S", "quadrupole_coupling_size_MHz": 14.5, "highest_NQR_line_MHz": 7.36}, "S3": {"Vzz_1e21_V_per_m2": 7.55, "asymmetry": 0.12, "isotope": "33S", "quadrupole_coupling_size_MHz": 12.7, "highest_NQR_line_MHz": 6.35}}}, "structure": {"cell": {"a": 5.956, "b": 6.379, "c": 8.199, "beta": 108.58}, "sites": [["Ba", "2e", 0.231, 0.25, 0.4304], ["Sc", "2e", 0.2708, 0.25, 0.9481], ["B", "2e", 0.7139, 0.25, 0.8279], ["S", "2e", 0.8978, 0.25, 0.6677], ["S", "2e", 0.9214, 0.25, 0.0593], ["S", "4f", 0.4953, 0.5096, 0.2091]], "relaxed_in": "r²SCAN", "starting_structure": "a calculated one from the Alexandria database"}, "ground_state": {"method": "r²SCAN", "program": "dft", "energy_above_hull_meV_per_atom": 73, "magnetic_order": "none"}, "notes_on_the_results": {"notes": ["By Löwdin's projections, B's p orbital along the axis of Vzz holds 0.77 electrons, and the two across it 0.78 each on average. These counts move charge from anions to cations, so they compare only between sites with like neighbours, and to about 0.03 electron. In our tests an imbalance of under 0.2 electron followed the gradient poorly.", "Where the asymmetry is near 1, Vzz's sign and axis say little."]}, "run_times": {"this_property": ["r²SCAN single point with electric field gradients (14 atoms, 150 k-points): 6 s on 16 vCPUs (AMD EPYC).", "r²SCAN single point (14 atoms, 150 k-points): 9 s on 16 vCPUs (AMD EPYC).", "Together these used 4.0 vCPU-minutes."]}}